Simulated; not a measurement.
{"formula": "BiFeSbO6", "space_group": "P-3", "property": "magnetic ordering temperature, exchange couplings and magnons", "method": {"name": "r²SCAN+U (U = 2.5 eV on Fe) fit to collinear orders' energies, with a classical Monte Carlo", "program": "The DFT code and UppASD 6.0.2", "known_error": "On oxides and fluorides with a U it was mostly too low, and came within a quarter of the measured ordering temperature for 7 of 9 in our first test but only 1 of 11 in a second, where it gave 0.1 to 2 times the measured one, and it was far too high for a ferromagnetic iodide."}, "notes": ["These values belong to the calculated collinear order, which may well not be the real one, and another order would have others.", "The couplings are from the energies of collinear orders, with the relaxed crystal held. 11 runs were made, in cells of up to 72 atoms. The k-meshes have 24 to 48 points.", "The model leaves out anisotropy, which can hold a collinear order against a small gain.", "The Curie–Weiss temperature is much rougher than an ordering temperature, and can have the wrong sign where couplings compete.", "A coupling's neighbours are the number of such pairs that an atom of its first site has, on average.", "With the same couplings, quantum spins S would have mean-field and Curie–Weiss temperatures (S + 1)/S times as large as these classical ones.", "With a U the couplings and magnons may still be too strong. Classical spins order too low, which can hide that in the temperature.", "The values leave out spin–orbit coupling.", "The remaining notes are on the crystal's structure and ground state.", "In our tests on oxides, the gap in r²SCAN with a U missed measured ones by 0.5 eV on average, and was about as often too wide as too narrow.", "r²SCAN+U can choose the wrong magnetic order, or give one to a crystal that really has none."], "caution": "Some of these results are doubtful; see the notes after them.", "values": {"neel_temperature_K": null, "mean_field_temperature_K": null, "curie_weiss_temperature_K": -101, "model_keeps_the_order": false, "magnon_bandwidth_meV": null, "mean_spins_with_what_they_induce_μB": {"Fe": 5.0}, "chief_couplings": [{"pair": "Fe–Fe", "distance_Å": 5.23, "neighbours": 6, "spins": "parallel", "J_meV": -1.65}, {"pair": "Fe–Fe", "distance_Å": 5.57, "neighbours": 3, "spins": "opposed", "J_meV": -4.79}, {"pair": "Fe–Fe", "distance_Å": 7.65, "neighbours": 3, "spins": "opposed", "J_meV": 0.48}, {"pair": "Fe–Fe", "distance_Å": 7.71, "neighbours": 3, "spins": "opposed", "J_meV": -1.14}]}, "structure": {"cell": {"a": 5.235, "c": 9.468}, "sites": [["Bi", "1a", 0, 0, 0], ["Bi", "1b", 0, 0, 0.5], ["Fe", "2d", "1/3", "2/3", 0.2473], ["Sb", "2d", "1/3", "2/3", 0.7577], ["O", "6g", 0.0029, 0.3696, 0.6465], ["O", "6g", 0.0058, 0.6591, 0.8735]], "relaxed_in": "r²SCAN+U (U = 2.5 eV on Fe)", "starting_structure": "a calculated one from the Alexandria database"}, "ground_state": {"method": "r²SCAN+U", "program": "dft", "energy_above_hull_meV_per_atom": 55, "magnetic_order": "antiferromagnetic"}, "notes_on_the_results": {"notes": ["They are fitted to E = −Σ J e·e over pairs of unit vectors, so a positive J favours parallel spins. There are 5 couplings, out to 7.7 Å, which take in those of longer bonds. Of the couplings, 1 is too small to tell from none, and taken as none. The fit misses the energies by 0.69 meV per spin, where those energies span 20 meV per spin. So large a misfit could hide weak couplings that matter, so the results are rough. One of the orders lies 3.2 meV per spin below the calculated order.", "All of one atom's couplings add up to: Fe +6.48 meV. In such a sum each counts as positive where it favours this order. In the model, parallel spins lie 16 meV per spin above this order, with the structure held.", "Cooled in UppASD, the model ends in another collinear order, 3.2 meV per spin below this order. That gain is 49.9% of the cooled state's energy. In that state the Fe–Fe pairs at 5.23 Å that are parallel in this order have a mean cosine of −0.33, and the Fe–Fe pairs at 5.57 Å that are opposed in this order have a mean cosine of −0.33.", "In a classical Monte Carlo (UppASD) the cooled state orders at 25 K, against 50 K in mean field. Since that state isn't the collinear order that was calculated, neither of its temperatures is given as a value.", "The remaining notes are on the crystal's structure and ground state.", "The crystal's relaxation began in space group P-31c with 18 atoms in the primitive cell, and didn't keep that symmetry.", "Against the structure on which the magnetic orders were first compared, the lowest one's relaxation shifts atoms by up to 0.13 Å."]}, "run_times": {"this_property": ["r²SCAN+U single point, 11 runs (spin-polarised): from 17 s (36 atoms, 48 k-points) to 75 s (72 atoms, 24 k-points) on 16 vCPUs (Intel Xeon), summing to 8.1 min.", "UppASD, classical Heisenberg Monte Carlo temperature scan with the model's ground state (4 spins and 30 couplings per cell, supercells of some thousands of spins): 32 s on 16 vCPUs (AMD EPYC).", "Together these used 2.3 vCPU-hours."]}}